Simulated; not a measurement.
{"formula": "Ba2MgHfSe5", "space_group": "Cmc2_1", "property": "band gap", "method": {"name": "HSE06, without phonons or spin–orbit coupling, but for the values that name the coupling", "program": "dft", "known_error": "In our tests on 150 semiconductors to which it gave 1 to 4 eV, HSE06 missed the measured gap by 0.3 eV on average, and was up to about 1 eV too narrow in ionic ones."}, "notes": ["The change that spin–orbit coupling makes to the gap is from HSE06 made self-consistent with it.", "HSE06's band edges weren't searched for again with the coupling, so its gap with that may really be narrower.", "In our tests on 16 gaps under 4 eV, HSE06 with the coupling was 0.2 eV narrower than measured on average, and it can be 1 eV narrower in an ionic crystal.", "Coordinates of k are in the reciprocal axes of the conventional cell."], "caution": "The crystal's structure or ground state is in some doubt; see the notes after the results.", "structure": {"cell": {"a": 4.162, "b": 18.431, "c": 13.273}, "sites": [["Ba", "4a", 0, 0.1082, 0], ["Ba", "4a", 0, 0.1298, 0.3763], ["Mg", "4a", 0, 0.443, 0.2364], ["Hf", "4a", 0, 0.2113, 0.6659], ["Se", "4a", 0, 0.0653, 0.629], ["Se", "4a", 0, 0.2828, 0.0333], ["Se", "4a", 0, 0.3051, 0.3032], ["Se", "4a", 0, 0.3513, 0.6833], ["Se", "4a", 0, 0.4979, 0.9041]], "relaxed_in": "r²SCAN+rVV10", "starting_structure": "a calculated one from the Alexandria database"}, "values": {"band_gap_eV": 1.63, "gap_type": "indirect", "valence_top_at": "Γ", "conduction_bottom_at": "zone-boundary point k = (0, 1, 0)", "least_direct_gap_eV": 1.72, "least_direct_gap_at": "Γ", "band_gap_with_spin_orbit_eV": 1.5, "least_direct_gap_with_spin_orbit_eV": 1.59}, "ground_state": {"method": "r²SCAN+rVV10", "program": "dft", "energy_above_hull_meV_per_atom": 45, "band_gap_eV": 1.17, "band_gap_with_spin_orbit_eV": 1.06, "magnetic_order": "none"}, "notes_on_the_results": {"notes": ["The remaining notes are on the crystal's structure and ground state.", "The ground state's band edges weren't searched for again with spin–orbit coupling, so its gap with that may be too wide."]}, "run_times": {"this_property": ["HSE06 single point with band energies (18 atoms, 40 k-points, bands at 2 k-points): 61 s on 32 vCPUs (AMD EPYC).", "HSE06 single point with band energies (18 atoms, 10 k-points, bands at 1 k-point): 29 s on 16 vCPUs (AMD EPYC).", "HSE06+SOC single point with band energies (18 atoms, 10 k-points, bands at 1 k-point): 2.1 min on 32 vCPUs (AMD EPYC).", "Together these used 1.8 vCPU-hours."]}}